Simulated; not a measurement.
{"formula": "SnP2O6", "space_group": "C2/c", "property": "orbital make-up of the electronic states", "method": {"name": "r²SCAN, with Löwdin's projections of the states", "program": "our DFT code", "known_error": "In our tests on 61 crystals, our DFT code and VASP agreed within 0.05 eV on a centre and 1 point on a share nine times in ten, but another choice of orbitals often changes a share by 10 to 60% of itself, and typically moves a centre by 0.1 eV, or by 0.3 for an early metal's d and 0.7 for a metal's p."}, "notes": ["Our DFT code projects the states on free atoms' orbitals, made orthogonal by Löwdin's method, and our own script averages over energy, so counts and shares are approximate.", "A shell's centre is the mean energy of the middle 80% of its filled states, over all its element's atoms, and its marks are the means around their 10% and 90% points. Its count includes its share of the bonds, so a formally empty shell has one too.", "Energies are from the valence-band top, and states are counted down to −12 eV, or −17 for Sn 5s. A shell may have gaps between its marks, so its centre is a mean and needn't be a level. Weight in a distant band can pull a mark far out, and the centre too.", "The shares of the highest filled and the lowest empty state are means over any states that are degenerate with them. Those within 0.3 eV can differ, since a flatter band nearby can outweigh that state.", "The rest of the states lies in shells that aren't named, such as most elements' outer s, or in no orbital, as between the atoms.", "These states are calculated without spin–orbit coupling, which would split Sn 5p.", "The remaining notes are on the crystal's structure and ground state.", "The gap in r²SCAN is typically 20 to 30% too narrow, by our tests."], "caution": "Some of these results are doubtful; see the notes after them.", "values": {"filled_shells": {"Sn 5s": {"electrons_per_atom": 1.8, "centre_eV": -3.55, "lower_mark_eV": -8.7, "upper_mark_eV": -0.3}, "Sn 5p": {"electrons_per_atom": 0.8, "centre_eV": -5.14, "lower_mark_eV": -7.8, "upper_mark_eV": -1.8}, "P 3p": {"electrons_per_atom": 1.1, "centre_eV": -6.98, "lower_mark_eV": -10.9, "upper_mark_eV": -3.3}, "O 2p": {"electrons_per_atom": 4.9, "centre_eV": -4.42, "lower_mark_eV": -8.4, "upper_mark_eV": -2.2}}, "shares_within_0.3_eV_of_the_valence_band_top_percent": {"O 2p": 46, "Sn 5s": 45, "P 3p": 2, "Sn 5p": 1, "the rest": 6}, "shares_within_0.3_eV_of_the_conduction_band_bottom_percent": {"Sn 5p": 74, "O 2p": 7, "P 3p": 2, "Sn 5s": 1, "the rest": 15}, "shares_of_the_highest_filled_state_percent": {"O 2p": 48, "Sn 5s": 45, "P 3p": 1, "the rest": 6}, "shares_of_the_lowest_empty_state_percent": {"Sn 5p": 74, "O 2p": 7, "P 3p": 2, "the rest": 17}}, "structure": {"cell": {"a": 13.459, "b": 9.277, "c": 11.206, "beta": 122.23}, "sites": [["Sn", "4c", 0.25, 0.25, 0], ["Sn", "4e", 0, 0.4957, 0.25], ["P", "8f", -0.0132, 0.2028, 0.4525], ["P", "8f", 0.1869, 0.0282, 0.6718], ["O", "8f", 0.0489, 0.2333, 0.9452], ["O", "8f", 0.0106, 0.3269, 0.3861], ["O", "8f", 0.1071, 0.101, 0.1728], ["O", "8f", 0.1017, 0.1046, 0.5223], ["O", "8f", 0.219, 0.1238, 0.7925], ["O", "8f", 0.2164, 0.4658, 0.8419]], "relaxed_in": "r²SCAN", "starting_structure": "a calculated one from the Materials Project"}, "ground_state": {"method": "r²SCAN", "program": "our DFT code", "energy_above_hull_meV_per_atom": 69, "magnetic_order": "none"}, "notes_on_the_results": {"notes": ["What a shell has below the lowest energy that is counted, as in the 2s bands of N, O and F, is left out, so its count can be short. That limit may run through a band here, so the marks and centres of P 3p may depend on it.", "The remaining notes are on the crystal's structure and ground state.", "The crystal's relaxation moved far from the starting structure.", "Another structure of this formula, one from the Materials Project in space group Pbca, lies 55 meV per atom below the crystal."]}, "run_times": {"this_property": ["Our DFT code, r²SCAN single point with density of states (36 atoms, 4×4×4 k-mesh, 8×8×8 k-mesh for the density of states): 7.8 min on 16 vCPUs (Intel Xeon)."]}}